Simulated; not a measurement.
{"formula": "FeP4", "space_group": "P2_1/c", "property": "relaxed structure and ground state", "method": {"name": "B3LYP", "program": "dft", "in_general": "The crystal is relaxed with density functional theory in a plane-wave PAW code, using B3LYP, a hybrid functional that was fitted to molecules, with a fifth of exact exchange, with spin. DFT starts from a learned potential's guess (PET-MAD or PET-OMat) where that lies near the starting structure, and from the starting structure too where the guess goes far. A few collinear magnetic orders are tried wherever a moment survives, and the relaxation keeps the starting symmetry unless such an order lowers it. All this is at 0 K, for perfectly ordered crystals, without zero-point energy, spin–orbit coupling, a Hubbard U or long-range dispersion forces. Here r²SCAN relaxes each crystal first and searches its magnetic orders. B3LYP then relaxes it again on a coarser k-mesh, and its energy is corrected to the usual mesh by the change that r²SCAN shows between the two. In HSE06, where we tested it, that leaves an error of about 2 meV per atom in an insulator, and up to 20 in a metal. Where both functionals give a crystal no moments and a gap of over 0.15 eV, and r²SCAN shows that the coarser mesh displaces its structure, that is corrected in the same way.", "caveats": ["If this gap lies between the filled and the empty d levels of Fe, a hybrid may overstate it, since in pyrite HSE06 sets such levels over 1 eV farther apart than GW does (Zhang and Jiang, 2021, Front. Chem. 9, 747972)."]}, "caution": "Some of these results are doubtful; see the notes after them.", "structure": {"cell": {"a": 4.698, "b": 13.841, "c": 7.113, "beta": 101.56}, "sites": [["Fe", "2a", 0, 0, 0], ["Fe", "4e", 0.1411, 0.1685, 0.3805], ["P", "4e", 0.0797, 0.7255, 0.8635], ["P", "4e", 0.2016, 0.5526, 0.251], ["P", "4e", 0.2672, 0.6146, 0.6973], ["P", "4e", 0.3492, 0.1075, 0.1466], ["P", "4e", 0.371, 0.055, 0.5722], ["P", "4e", 0.4937, 0.2179, 0.9698]], "relaxed_in": "B3LYP", "starting_structure": "a calculated one from the Materials Project", "before_relaxation": {"space_group": "P2_1/c", "cell": {"a": 4.608, "b": 13.618, "c": 6.985, "beta": 101.53}, "sites": [["Fe", "2a", 0, 0, 0], ["Fe", "4e", 0.1422, 0.1695, 0.3813], ["P", "4e", 0.0733, 0.7249, 0.8643], ["P", "4e", 0.1967, 0.5535, 0.2505], ["P", "4e", 0.264, 0.613, 0.6954], ["P", "4e", 0.3458, 0.1073, 0.1465], ["P", "4e", 0.3687, 0.0559, 0.5707], ["P", "4e", 0.4926, 0.2193, 0.9687]]}}, "values": {"volume_Å3_per_atom": 15.11, "density_g_per_cm3": 3.95, "formation_energy_eV_per_atom": -0.216, "band_gap_eV": 2.31, "least_direct_gap_eV": 2.36, "magnetic_order": "none"}, "notes_on_the_results": {"notes": ["Relaxed FeP₄: space group P2_1/c, 30 atoms in the primitive cell, 15.11 Å³ per atom, 3.95 g/cm³", "Neighbours: Fe1 and Fe2 have 6 P at 2.21 to 2.40 Å [FeP₆ octahedron, angles 79 to 101°]. P1, P2 and P4 have 2 P at 2.17 to 2.25 Å and 2 Fe at 2.26 to 2.40 Å. P3, P5 and P6 have 3 P at 2.17 to 2.31 Å and 1 Fe at 2.21 to 2.31 Å. The shortest Fe–Fe distance is 3.53 Å.", "Formation energy: −0.216 eV per atom, from ferromagnetic bcc Fe (space group Im-3m) and black P (space group Cmce; measured enthalpies usually start from red P or else from white P, which lies higher).", "Magnetism: no moments. No lower state with moments came from a search in r²SCAN, or from a start with high spins in B3LYP.", "A second start, with a U on the open shells, didn't converge in at least one of the states that were compared. So a lower state may have been missed, which can lie 0.2 eV per atom below this one.", "r²SCAN had relaxed the crystal to 14.38 Å³ per atom.", "Band gap (B3LYP): 2.31 eV, indirect, from the zone-boundary point k = (0.5, 0, 0) to a point near k = (0.2, 0, −0.3). The least direct gap is 2.36 eV, at the zone-boundary point k = (0.5, 0, 0). If this gap lies between the filled and the empty d levels of Fe, a hybrid may overstate it, since in pyrite HSE06 sets such levels over 1 eV farther apart than GW does (Zhang and Jiang, 2021, Front. Chem. 9, 747972). On this structure r²SCAN's gap is 1.14 eV, from a point near k = (0.19, 0, −0.38) to a point near k = (0.2, 0, −0.3), and its least direct gap is 1.16 eV. Here k is in the reciprocal axes of the conventional cell."]}, "run_times": {"this_calculation": ["The learned potential PET-OMat, first guess at the structure, which DFT may not use (30 atoms): 12 s on 4 vCPUs (AMD EPYC).", "r²SCAN single point, 3 runs (30 atoms): from 9 s (108 k-points) to 25 s (96 k-points) on 16 vCPUs, summing to 44 s.", "r²SCAN single point (30 atoms, 12 k-points): 8 s on 4 vCPUs (AMD EPYC).", "r²SCAN relaxation (30 atoms, 20 k-points, 6 steps): 10 s on 16 vCPUs (AMD EPYC).", "B3LYP single point, 2 runs (30 atoms, 12 k-points): 33 s and 64 s (spin-polarised) on 16 vCPUs (AMD EPYC).", "B3LYP single point, with its SCF unconverged, 2 runs (30 atoms, 12 k-points, spin-polarised): 2.0 to 3.2 min each on 16 vCPUs (AMD EPYC).", "B3LYP relaxation (30 atoms, 12 k-points, 6 steps): 2.4 min on 16 vCPUs (Intel Xeon).", "r²SCAN single point with band energies, 3 runs (30 atoms, 20 k-points): from 14 s (bands at 31 k-points) to 15 s (bands at 28 k-points) on 16 vCPUs, summing to 44 s.", "B3LYP single point with band energies (30 atoms, 36 k-points, bands at 5 k-points): 44 s on 32 vCPUs (AMD EPYC).", "Together these used 3.3 vCPU-hours."]}}